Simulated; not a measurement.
{"formula": "Cs2NaAu3(CN)6", "space_group": "P6_3/mmc", "property": "band gap under pressure", "method": {"name": "r²SCAN, from cells of slightly less and more volume with the shape and atoms relaxed, at 0 K", "program": "dft", "known_error": "In our tests of r²SCAN on nine mostly stiff crystals without moments, the gap's dE/d ln V was on average 1.0 eV from the measured one and its dE/dP 7 meV per GPa, though a soft crystal's error per GPa can be many times that."}, "notes": ["The slopes leave out spin–orbit coupling, which can change them.", "The remaining notes are on the crystal's structure and ground state.", "The gap in r²SCAN is typically 20 to 30% too narrow, by our tests.", "With spin–orbit coupling a gap in r²SCAN is usually too narrow, so it needn't be nearer the real one than the gap without."], "caution": "The crystal's structure or ground state is in some doubt; see the notes after the results.", "structure": {"cell": {"a": 6.981, "c": 18.354}, "sites": [["Cs", "4f", "1/3", "2/3", 0.0594], ["Na", "2a", 0, 0, 0], ["Au", "6h", 0.8288, 0.6576, 0.25], ["C", "12k", 0.1685, 0.337, 0.6424], ["N", "12k", 0.1644, 0.3288, 0.5792]], "relaxed_in": "r²SCAN", "starting_structure": "a calculated one from the Materials Project"}, "values": {"gap_slope_with_pressure_meV_per_GPa": -374, "gap_slope_with_log_volume_eV": 5.06, "least_direct_gap_slope_with_log_volume_eV": 5.06, "hydrostatic_bulk_modulus_GPa": 13.5}, "ground_state": {"method": "r²SCAN", "program": "dft", "energy_above_hull_meV_per_atom": 104, "band_gap_eV": 2.48, "band_gap_with_spin_orbit_eV": 2.23, "magnetic_order": "none"}, "notes_on_the_results": {"notes": ["With 2% less and more volume (steps of 0.02 in ln V), and the shape and atoms relaxed, the pressure changes by +0.29 and −0.25 GPa, which is a bulk modulus of 13.5 GPa. Each 1% of volume changes a by 0.48% and c by 0.04%.", "The r²SCAN gap changes by −103 meV when squeezed and by +100 meV when stretched, so dE/d ln V is 5.06 eV and dE/dP is −374.0 meV per GPa.", "The gap stays direct, so the least direct gap has nearly the same slope.", "The remaining notes are on the crystal's structure and ground state.", "The ground state's band edges weren't searched for again with spin–orbit coupling, so its gap with that may be too wide."]}, "run_times": {"this_property": ["r²SCAN relaxation in a fixed cell, 5 runs (36 atoms, 54 k-points): from 17 s (2 steps) to 33 s (5 steps) on 16 vCPUs (AMD EPYC), summing to 2.0 min.", "r²SCAN single point with band energies, 3 runs (36 atoms, 32 k-points): from 12 s (bands at 20 k-points) to 17 s (bands at 12 k-points) on 16 vCPUs (AMD EPYC), summing to 44 s.", "Together these used 44 vCPU-minutes."]}}